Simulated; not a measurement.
{"material": "amorphous SiO₂/largely crystalline HfO₂ with an oxide layer of 75% Gd and 25% Dy", "family": "dipole layers between amorphous silica and largely crystalline hafnia", "design": {"dopant": "Dy", "codopant": "Gd", "share": 75}, "added_cations_1e14_per_cm2": {"Dy": 1.81, "Gd": 5.44}, "method": "Learned potentials made this structure. NEP89 quenched the two films, and PET-MAD relaxed them, and then, with every mass set to 25 u, melted the middle of the stack at 5000 K, held it at 3200 K for 4.5 ps, cooled it to 1400 K in 9 ps and then to 100 K, and relaxed it. r²SCAN in VASP at 420 eV (PAW, Γ point, dipole correction) then relaxed it for up to 12 steps, towards 0.12 eV/Å. Atoms tagged 0 stayed where the potentials put them, and those tagged 2 moved as one body. A threshold shift is the vacuum step of a blank, which is the same stack with a layer of HfO₂, less this stack's. The learned potential is poor for open 4f shells, so it melted Y in place of Dy, and only the DFT relaxation tells the two apart. There Dy is trivalent, with its 4f electrons held in the core, so their levels are left out of the gap. The learned potential is poor for open 4f shells, so it melted Y in place of Gd, and only the DFT relaxation tells the two apart. There Gd is trivalent, with its 4f electrons held in the core, so their levels are left out of the gap. Our DFT code has no PAW file of Eu, Gd or Yb with 4f in the core, so VASP calculated these cells. The undoped ones are our DFT code's.", "check_against_measurements": "This method missed its check: for six elements, differences between mean shifts were 0.32 V off, where 0.25 was allowed and predicting no change gives 0.44. That supports a large change's direction, and not its size. The other quantities are unchecked. Measured with Dy alone, in other stacks: about −0.25 V from a 1 nm cap, of which an unknown share reached the interface (Van Elshocht et al., Journal of Vacuum Science and Technology B 27, 209, 2009). Measured with Gd alone, in other stacks: about −0.35 V from a cap of unknown dose, though +0.11 V without the gate's silicon overlayer (Caraveo-Frescas et al., Applied Physics Letters, 2012).", "limits": "There is no silicon channel, gate metal or fixed charge, and the layer was put at the interface by hand. The potentials have no explicit long-range electrostatics. PET-MAD's energies favour large dipoles more than r²SCAN's do, so it probably exaggerates differences between layers. The slab's free faces can set its gap. The melt's height is fixed by an assumed volume for each oxide, which the added thickness mostly repeats.", "note": "This is one small glass. Its step scatters from glass to glass by 0.6 to 1.2 V, depending on the layer, so only the mean of many is a prediction. A state's shares are of its weight inside VASP's PAW spheres, and another division would give other shares.", "caution": "Some of these results are doubtful; see the notes after them.", "zero_of_the_shifts": "The blank only adds HfO₂ to HfO₂, which should shift nothing, yet its vacuum step lies 0.26 ± 0.05 V from that of the stack with no layer, for an unknown cause. So the zero of these shifts is unsure by about that much, and those from the blank were mostly more negative than the measured ones.", "threshold_shift_of_all_cells_V": {"mean": -0.475, "standard_error": 0.069, "cells": 128, "mean_from_the_stack_with_no_layer": -0.21}, "r2SCAN": {"vacuum_step_hafnia_less_silica_eV": -1.184, "slab_gap_eV": 3.617, "highest_filled_state_shares": {"O": 0.84, "Si": 0.0, "Hf": 0.01, "Gd": 0.16, "Dy": 0.0}, "lowest_empty_state_shares": {"O": 0.15, "Si": 0.0, "Hf": 0.85, "Gd": 0.0, "Dy": 0.0}, "threshold_shift_V": -0.491, "largest_force_left_eV_per_angstrom": 0.443, "dopants": {"Dy": {"effective_coordination_number": 5.4, "oxygen_bond_angstrom": 2.263, "share_of_its_oxygens_on_Si": 0.44, "share_of_its_oxygens_on_Hf": 0.78}, "Gd": {"effective_coordination_number": 4.96, "oxygen_bond_angstrom": 2.257, "share_of_its_oxygens_on_Si": 0.54, "share_of_its_oxygens_on_Hf": 0.46}}, "Si_O_Si_bridges": 40, "oxygens_on_one_Si": 16, "O_O_bonds": 0}, "structure_from_the_learned_potentials": {"cell_angstrom": [10.5, 10.5, 29.0], "elements": "O O O Si O O O Si Si Si O O O O Si O O O O O O O O O O Si Si O O O Si Si O Si O O Si O O O Si Si Si O Si O O Si O O O O O O O O Si O Si O O Si Si O Si O Si Si O Si O O O Hf O O Hf O O Hf O O O Hf O O Hf Hf Hf O O Hf Hf O O O Hf Hf O O O O O O O Hf O Hf Hf Hf O O O O O O O Hf O O Hf O O Hf O Hf O O O Hf Hf O Hf O O O O O O O O Hf Hf O O O Gd O O Gd O Dy O O O O Gd Gd Gd O Gd Dy O O", "tags": "10011101101011011000001010011010111000100000101001110010001011000011011122122111111212222111221121222212211112121222111122112111111121211222212111111111111111111111", "positions_angstrom": [[7.819, 9.632, 12.12], [8.244, 7.063, 5.047], [1.873, 1.411, 6.866], [2.399, 2.27, 12.644], [0.943, 2.151, 13.354], [2.231, 5.979, 10.014], [1.326, 9.439, 7.135], [7.964, 5.749, 10.987], [9.723, 2.666, 9.502], [7.905, 9.722, 8.342], [8.544, 2.934, 14.246], [9.821, 8.393, 6.325], [9.399, 5.675, 11.686], [0.092, 2.548, 10.845], [4.308, 3.884, 6.256], [0.532, 10.004, 11.18], [6.025, 2.81, 9.552], [9.495, 9.501, 8.672], [7.973, 9.884, 5.132], [5.726, 4.216, 5.532], [7.394, 2.097, 5.399], [3.8, 10.243, 7.36], [0.34, 4.968, 17.202], [7.485, 3.846, 7.449], [7.613, 5.895, 9.371], [7.238, 3.66, 5.836], [0.405, 1.994, 6.616], [1.124, 1.218, 17.191], [7.301, 4.268, 11.361], [1.698, 5.361, 7.602], [3.983, 7.948, 12.416], [2.68, 9.256, 7.983], [4.073, 4.128, 10.415], [2.109, 10.107, 11.041], [8.329, 1.969, 10.127], [7.784, 0.582, 7.462], [1.443, 4.853, 6.072], [3.001, 4.612, 5.561], [6.095, 2.7, 15.516], [8.394, 4.509, 5.057], [8.338, 4.94, 8.307], [3.43, 1.327, 7.256], [1.965, 6.646, 8.541], [0.536, 7.417, 8.598], [6.858, 8.724, 11.188], [4.382, 4.26, 7.859], [9.437, 4.217, 9.229], [0.031, 8.687, 7.728], [7.431, 8.528, 7.304], [2.516, 9.753, 9.506], [3.956, 7.923, 14.03], [4.644, 8.018, 17.086], [0.649, 3.451, 5.979], [0.347, 5.81, 5.268], [7.021, 9.405, 9.686], [4.195, 2.248, 6.168], [9.213, 5.822, 5.584], [9.158, 5.789, 7.21], [6.999, 2.741, 10.831], [9.852, 1.128, 5.735], [3.805, 6.36, 11.961], [1.401, 4.828, 15.834], [8.248, 0.815, 5.908], [3.086, 7.684, 7.923], [8.273, 8.459, 5.889], [10.147, 2.132, 8.011], [3.073, 5.151, 11.148], [4.551, 3.274, 9.141], [3.798, 1.894, 8.728], [7.551, 3.505, 15.414], [2.792, 8.931, 11.94], [7.286, 7.163, 11.48], [9.205, 1.122, 21.677], [5.281, 9.958, 22.378], [4.735, 6.321, 19.681], [4.007, 2.816, 23.575], [5.48, 6.279, 22.065], [6.915, 8.16, 18.236], [9.59, 7.963, 21.255], [4.084, 4.38, 19.488], [4.848, 9.663, 20.132], [10.175, 2.815, 19.2], [10.08, 7.798, 18.106], [2.9, 7.841, 23.322], [9.765, 0.006, 13.948], [1.113, 4.492, 21.882], [5.374, 2.746, 22.035], [7.834, 1.079, 23.213], [0.443, 6.488, 21.865], [5.324, 8.696, 11.782], [6.811, 0.46, 17.933], [6.307, 9.446, 16.605], [2.66, 4.494, 23.185], [3.461, 9.796, 23.77], [8.975, 3.884, 21.408], [7.26, 6.919, 21.019], [0.042, 2.69, 22.142], [3.843, 0.889, 19.534], [6.08, 8.227, 22.867], [6.929, 6.066, 23.562], [3.867, 4.399, 21.54], [6.395, 4.464, 21.658], [2.491, 2.43, 19.643], [8.794, 9.6, 23.176], [1.206, 8.436, 22.412], [1.022, 6.368, 18.667], [7.575, 2.528, 19.306], [3.089, 7.988, 15.822], [8.737, 4.164, 19.433], [8.056, 7.7, 22.737], [2.088, 3.394, 16.165], [9.203, 2.749, 23.695], [2.537, 9.935, 19.056], [1.53, 2.824, 23.747], [1.631, 6.25, 23.626], [1.184, 0.833, 22.207], [1.94, 9.61, 16.027], [8.362, 7.655, 19.451], [8.1, 9.595, 20.149], [2.403, 6.086, 15.799], [10.292, 9.929, 21.614], [3.934, 7.869, 21.664], [1.936, 7.007, 20.33], [8.581, 0.652, 19.129], [6.218, 0.136, 23.953], [6.156, 2.41, 17.766], [7.219, 7.811, 15.73], [0.05, 10.367, 19.68], [8.023, 5.735, 18.335], [3.626, 8.104, 19.557], [1.345, 2.978, 18.152], [2.379, 4.796, 18.612], [7.967, 4.392, 23.06], [4.747, 10.306, 15.497], [6.498, 1.017, 21.648], [2.195, 7.812, 17.893], [10.062, 5.784, 19.978], [6.728, 2.831, 23.543], [9.359, 6.125, 23.073], [3.884, 1.019, 21.699], [4.085, 6.107, 23.584], [0.837, 9.656, 17.854], [2.76, 1.215, 23.346], [7.394, 5.1, 15.536], [10.026, 7.675, 14.917], [0.268, 4.884, 14.7], [6.153, 6.301, 17.228], [9.4, 10.426, 17.414], [5.363, 4.31, 17.894], [9.221, 6.307, 16.118], [4.251, 1.53, 17.63], [5.806, 1.131, 13.952], [6.581, 1.839, 12.071], [2.634, 1.126, 11.483], [3.594, 1.982, 13.736], [2.273, 4.009, 12.134], [8.48, 8.765, 14.086], [10.344, 4.068, 12.743], [9.423, 1.19, 15.596], [5.105, 2.594, 19.874], [9.575, 0.699, 11.946], [2.964, 1.142, 15.792], [8.16, 2.901, 16.842], [7.392, 0.012, 15.176]]}, "structure_after_r2SCAN": {"cell_angstrom": [10.5, 10.5, 29.0], "elements": "O O O Si O O O Si Si Si O O O O Si O O O O O O O O O O Si Si O O O Si Si O Si O O Si O O O Si Si Si O Si O O Si O O O O O O O O Si O Si O O Si Si O Si O Si Si O Si O O O Hf O O Hf O O Hf O O O Hf O O Hf Hf Hf O O Hf Hf O O O Hf Hf O O O O O O O Hf O Hf Hf Hf O O O O O O O Hf O O Hf O O Hf O Hf O O O Hf Hf O Hf O O O O O O O O Hf Hf O O O Gd O O Gd O Dy O O O O Gd Gd Gd O Gd Dy O O", "tags": "10011101101011011000001010011010111000100000101001110010001011000011011122122111111212222111221121222212211112121222111122112111111121211222212111111111111111111111", "positions_angstrom": [[7.442, 9.671, 12.238], [8.244, 7.063, 5.047], [1.873, 1.411, 6.866], [2.546, 2.299, 12.643], [1.311, 2.317, 13.706], [2.237, 5.954, 9.997], [1.326, 9.439, 7.135], [7.898, 5.814, 10.956], [9.8, 2.757, 9.465], [7.905, 9.722, 8.342], [8.906, 3.281, 13.86], [9.821, 8.393, 6.325], [9.354, 5.751, 11.6], [0.087, 2.559, 10.854], [4.308, 3.884, 6.256], [0.396, 10.022, 10.998], [6.01, 2.758, 9.527], [9.495, 9.501, 8.672], [7.973, 9.884, 5.132], [5.726, 4.216, 5.532], [7.394, 2.097, 5.399], [3.8, 10.243, 7.36], [0.812, 5.317, 16.972], [7.485, 3.846, 7.449], [7.577, 5.9, 9.332], [7.238, 3.66, 5.836], [0.405, 1.994, 6.616], [1.616, 1.764, 16.978], [7.221, 4.34, 11.3], [1.698, 5.361, 7.602], [3.895, 7.997, 12.294], [2.68, 9.256, 7.983], [4.173, 4.192, 10.389], [1.982, 10.089, 11.018], [8.344, 2.132, 9.926], [7.784, 0.582, 7.462], [1.443, 4.853, 6.072], [3.001, 4.612, 5.561], [6.438, 2.915, 15.156], [8.394, 4.509, 5.057], [8.338, 4.94, 8.307], [3.43, 1.327, 7.256], [1.965, 6.646, 8.541], [0.536, 7.417, 8.598], [6.692, 8.733, 11.147], [4.382, 4.26, 7.859], [9.525, 4.304, 9.195], [0.031, 8.687, 7.728], [7.431, 8.528, 7.304], [2.519, 9.768, 9.506], [4.217, 8.162, 13.862], [4.992, 8.489, 17.184], [0.649, 3.451, 5.979], [0.347, 5.81, 5.268], [7.084, 9.492, 9.719], [4.195, 2.248, 6.168], [9.213, 5.822, 5.584], [9.158, 5.789, 7.21], [7.054, 2.822, 10.735], [9.852, 1.128, 5.735], [3.73, 6.369, 11.998], [1.927, 5.296, 15.597], [8.248, 0.815, 5.908], [3.086, 7.684, 7.923], [8.273, 8.459, 5.889], [10.147, 2.132, 8.011], [3.121, 5.158, 11.114], [4.558, 3.273, 9.13], [3.798, 1.894, 8.728], [7.836, 3.775, 15.004], [2.584, 8.881, 11.942], [7.195, 7.208, 11.417], [9.74, 1.585, 21.356], [5.816, 10.422, 22.057], [5.247, 6.726, 19.353], [4.542, 3.279, 23.255], [6.015, 6.742, 21.744], [7.413, 8.606, 18.068], [10.132, 8.426, 20.969], [4.558, 4.771, 19.19], [5.374, 10.108, 19.821], [10.754, 3.33, 19.051], [10.587, 8.358, 17.94], [3.436, 8.305, 23.001], [9.727, 0.352, 13.614], [1.648, 4.955, 21.562], [5.909, 3.209, 21.714], [8.369, 1.542, 22.893], [0.978, 6.951, 21.544], [5.081, 8.656, 11.351], [7.301, 0.894, 17.818], [6.614, 9.832, 16.608], [3.195, 4.958, 22.864], [3.996, 10.26, 23.45], [9.516, 4.36, 21.129], [7.808, 7.348, 20.719], [0.577, 3.153, 21.821], [4.407, 1.321, 19.243], [6.615, 8.69, 22.546], [7.464, 6.53, 23.242], [4.402, 4.862, 21.219], [6.93, 4.928, 21.338], [3.134, 2.967, 19.278], [9.33, 10.063, 22.855], [1.741, 8.9, 22.092], [1.522, 6.873, 18.315], [8.157, 3.044, 18.932], [3.559, 8.638, 15.681], [9.286, 4.657, 19.195], [8.59, 8.164, 22.416], [2.691, 3.906, 15.947], [9.738, 3.212, 23.374], [3.054, 10.439, 18.782], [2.064, 3.288, 23.427], [2.166, 6.714, 23.306], [1.72, 1.296, 21.886], [2.23, 10.127, 15.737], [8.925, 8.122, 19.183], [8.705, 10.045, 19.881], [2.774, 6.648, 15.702], [10.827, 10.392, 21.293], [4.469, 8.332, 21.343], [2.43, 7.477, 19.988], [9.095, 1.133, 18.86], [6.753, 0.599, 23.632], [6.679, 2.815, 17.476], [7.27, 8.15, 15.604], [0.583, 10.899, 19.401], [8.53, 6.15, 18.013], [4.129, 8.568, 19.225], [1.854, 3.5, 17.908], [2.87, 5.315, 18.355], [8.502, 4.856, 22.74], [4.91, 10.371, 15.36], [7.033, 1.481, 21.328], [2.606, 8.391, 17.613], [10.579, 6.281, 19.656], [7.263, 3.295, 23.223], [9.894, 6.588, 22.752], [4.419, 1.483, 21.379], [4.62, 6.57, 23.264], [1.279, 10.15, 17.632], [3.295, 1.678, 23.025], [7.652, 5.372, 15.101], [10.216, 7.936, 14.835], [0.804, 5.221, 14.441], [6.5, 6.705, 17.126], [9.905, 10.976, 17.126], [5.773, 4.634, 17.578], [9.566, 6.299, 15.823], [4.845, 1.821, 17.32], [6.092, 1.158, 13.811], [6.905, 1.821, 11.959], [2.507, 1.089, 11.534], [3.942, 2.09, 13.478], [2.351, 3.963, 12.025], [8.599, 9.01, 14.1], [10.502, 4.215, 12.599], [10.123, 1.677, 15.21], [5.67, 3.015, 19.576], [9.251, 0.633, 11.598], [3.368, 1.61, 15.617], [8.572, 3.247, 16.401], [7.582, 0.29, 15.14]]}, "notes_on_the_results": {"known_limit": "Where our DFT code holds a lanthanide's 4f shell in the core, it uses pslibrary's PAW files with an added f projector. That projector was set by agreement with VASP, so a repeat in VASP isn't wholly independent. "}, "run_times": ["melt and quench of 2 cells with the learned potential PET-MAD, 64 runs (164 atoms): 1,963 to 4,196 s each on 4 vCPUs (AMD EPYC, Intel Xeon).", "r²SCAN relaxation in VASP, 128 runs (164 atoms): 984 to 3,728 s each on 16 vCPUs (AMD EPYC, Intel Xeon).", "HSE06 single point in VASP, 4 runs (164 atoms): 1,331 to 1,927 s each on 16 vCPUs (AMD EPYC, Intel Xeon)."]}